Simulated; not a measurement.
{"formula": "RuRh4Al5", "space_group": "P4/mmm", "property": "electric field gradients and quadrupole couplings", "method": {"name": "r²SCAN", "program": "dft", "known_error": "In our tests on 74 crystals, 83 quadrupole couplings of various elements lay typically 10% from the measured ones, and within 25% four times in five, though small ones can be far off."}, "notes": ["The gradients are for atoms at rest. Vzz is the tensor's principal value of largest size. A coupling is the size of eQVzz/h, for the isotope's tabulated quadrupole moment Q (Stone, IAEA, INDC(NDS)-0833, 2021). A site's number counts its element's sites in the structure's order."], "caution": "Some of these results are doubtful; see the notes after them.", "structure": {"cell": {"a": 2.981, "c": 14.854}, "sites": [["Ru", "1a", 0, 0, 0], ["Rh", "2g", 0, 0, 0.2012], ["Rh", "2g", 0, 0, 0.4003], ["Al", "1d", 0.5, 0.5, 0.5], ["Al", "2h", 0.5, 0.5, 0.0957], ["Al", "2h", 0.5, 0.5, 0.2981]], "relaxed_in": "r²SCAN", "starting_structure": "a calculated one from the Open Quantum Materials Database"}, "values": {"sites": {"Ru": {"Vzz_1e21_V_per_m2": 5.18, "asymmetry": 0.0, "isotope": "101Ru", "quadrupole_coupling_size_MHz": 57.6, "highest_NQR_line_MHz": 17.3}, "Rh1": {"Vzz_1e21_V_per_m2": -0.91, "asymmetry": 0.0}, "Rh2": {"Vzz_1e21_V_per_m2": -1.48, "asymmetry": 0.0}, "Al1": {"Vzz_1e21_V_per_m2": 0.06, "asymmetry": 0.0, "Vzz_axis": "along c", "isotope": "27Al", "quadrupole_coupling_size_MHz": 0.219, "highest_NQR_line_MHz": 0.066}, "Al2": {"Vzz_1e21_V_per_m2": 0.18, "asymmetry": 0.0, "Vzz_axis": "along c (towards a neighbouring Al)", "isotope": "27Al", "quadrupole_coupling_size_MHz": 0.636, "highest_NQR_line_MHz": 0.191}, "Al3": {"Vzz_1e21_V_per_m2": 0.07, "asymmetry": 0.0, "Vzz_axis": "along c", "isotope": "27Al", "quadrupole_coupling_size_MHz": 0.245, "highest_NQR_line_MHz": 0.074}}}, "ground_state": {"method": "r²SCAN", "program": "dft", "energy_above_hull_meV_per_atom": 16, "magnetic_order": "none"}, "notes_on_the_results": {"notes": ["At Al1, a coarser mesh of k-points changes the gradient by 14%.", "At Al3, a coarser mesh of k-points changes the gradient by 8%.", "By Löwdin's projections, Al1's p orbital along the axis of Vzz holds 0.72 electrons, and the two across it 0.72 each on average; Al2's p orbital along the axis of Vzz holds 0.71 electrons, and the two across it 0.72 each on average; Al3's p orbital along the axis of Vzz holds 0.72 electrons, and the two across it 0.72 each on average. These counts move charge from anions to cations, so they compare only between sites with like neighbours, and to about 0.03 electron. In our tests an imbalance of under 0.2 electron followed the gradient poorly.", "At Ru, Rh1 and Rh2, a coarser mesh of k-points may change the gradient by up to a quarter, or by 0.04 × 10²¹ V/m² where it is small."]}, "run_times": {"this_property": ["r²SCAN single point with electric field gradients (10 atoms, 2,888 k-points): 12 s on 16 vCPUs (AMD EPYC).", "r²SCAN single point with electric field gradients (10 atoms, 1,350 k-points): 21 s on 4 vCPUs (AMD EPYC).", "r²SCAN single point (10 atoms, 676 k-points): 18 s on 4 vCPUs (AMD EPYC).", "Together these used 5.8 vCPU-minutes."]}}